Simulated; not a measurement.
{"formula": "BaAl2Si3O4N4", "space_group": "Cmc2_1", "property": "elastic stiffness", "method": {"name": "r²SCAN, from the stresses under small strains with the atoms relaxed, at 0 K", "program": "dft", "known_error": "In our tests of r²SCAN on semiconductors and insulators without moments, the bulk modulus was typically 6% from the measured one (167 crystals), and the shear modulus 4%, mostly too high (57)."}, "notes": ["The remaining notes are on the crystal's structure and ground state.", "The gap in r²SCAN is typically 20 to 30% too narrow, by our tests."], "caution": "Some of these results are doubtful; see the notes after them.", "structure": {"cell": {"a": 5.729, "b": 13.524, "c": 9.508}, "sites": [["Ba", "4a", 0, 0.0165, 0], ["Al", "4a", 0, 0.2873, 0.0377], ["Al", "4a", 0, 0.4736, 0.2541], ["Si", "4a", 0, 0.298, 0.4853], ["Si", "8b", 0.2445, 0.3265, 0.7606], ["O", "4a", 0, 0.4068, 0.4104], ["O", "4a", 0, 0.4068, 0.1016], ["O", "8b", 0.2494, 0.0502, 0.2592], ["N", "4a", 0, 0.2081, 0.35], ["N", "4a", 0, 0.2874, 0.8446], ["N", "8b", 0.246, 0.2893, 0.5881]], "relaxed_in": "r²SCAN", "starting_structure": "a calculated one from the Open Quantum Materials Database"}, "values": {"bulk_modulus_GPa": null, "shear_modulus_GPa": null, "young_modulus_GPa": null, "poisson_ratio": null, "elastically_stable": null, "elastic_constants_GPa": null, "density_g_per_cm3": 3.57}, "ground_state": {"method": "r²SCAN", "program": "dft", "energy_above_hull_meV_per_atom": 0, "magnetic_order": "none"}, "notes_on_the_results": {"notes": ["A strain of about 1% moves atoms by up to 0.22 Å, too far for the stresses to be taken as linear in it, so there are no reliable elastic constants. The crystal is very soft along that motion, or unstable. Atoms of the site O2, counting that element's sites in the structure's order, move furthest, one of them roughly along a, under the strain ε₃ = −1%, ε₆ = +1.5% (x along a and y in the plane of a and b).", "A linear fit to the stresses all the same gives, in GPa, C₁₁ = 301, C₁₂ = 64.2, C₁₃ = 90.3, C₂₂ = 184, C₂₃ = 105, C₃₃ = 284, C₄₄ = 86.8, C₅₅ = 56.4, C₆₆ = 34.6 (atoms relaxed under strains of about 1%, x along a and y in the plane of a and b). Hill's mean of those gives a bulk modulus of 139 GPa and a shear modulus of 64.4 GPa. These numbers may be far off, and don't count as results."]}, "run_times": {"this_property": ["r²SCAN relaxation in a fixed cell for the elastic constants, 6 runs (28 atoms, 75 k-points): from 47 s (5 steps) to 2.0 min (7 steps) on 16 vCPUs (AMD EPYC), summing to 6.8 min."]}}